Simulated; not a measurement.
{"formula": "NaTl4Cl5", "space_group": "C2/m", "property": "relaxed structure and formation energy", "method": {"name": "r²SCAN+rVV10", "program": "our DFT code"}, "notes": ["A learned potential took the relaxation's first steps, and DFT finished it. No distortion of lower symmetry was looked for, except any that an order of spins or orbitals brings, so the crystal may be unstable against one.", "The values with spin–orbit coupling rest on a further run, with no atom moved. All the others leave it out. In our tests on six compounds, our DFT code and VASP differed by 0.01 eV per atom on average in the coupling's effect on the formation energy.", "The hull is built from a list of measured and predicted phases of these elements, in the same method. Most of those were relaxed by a learned potential and then loosely by DFT, which in a few left the potential's cell as it was.", "Without spin–orbit coupling, which lowers free atoms of Tl, Pb, Bi and Po, the cohesive energy is too high.", "A label such as Tl1 counts that element's sites, in the structure's order.", "The formation energy is relative to bcc Na, hcp Tl and Cl₂ molecules.", "Without spin–orbit coupling, the gap in r²SCAN+rVV10 of a halide of Tl or Pb is typically about 10% too narrow.", "With spin–orbit coupling a gap in r²SCAN+rVV10 is usually too narrow, so it needn't be nearer the real one than the gap without."], "structure": {"cell": {"a": 14.832, "b": 4.268, "c": 10.869, "beta": 120.7}, "sites": [["Na", "2a", 0, 0, 0], ["Tl", "4i", 0.1982, 0, 0.8155], ["Tl", "4i", 0.3902, 0, 0.5981], ["Cl", "2c", 0, 0, 0.5], ["Cl", "4i", 0.1871, 0, 0.2623], ["Cl", "4i", 0.4242, 0, 0.0976]], "relaxed_in": "r²SCAN+rVV10", "before_relaxation": {"source": "a calculated one, made by putting other elements into a structure from the Materials Project or the Crystallography Open Database and relaxing it with the learned potential PET-OMat", "space_group": "C2/m", "cell": {"a": 14.993, "b": 4.486, "c": 11.075, "beta": 119.73}, "sites": [["Na", "2a", 0, 0, 0], ["Tl", "4i", 0.2008, 0, 0.8096], ["Tl", "4i", 0.3991, 0, 0.6075], ["Cl", "2c", 0, 0, 0.5], ["Cl", "4i", 0.1869, 0, 0.2684], ["Cl", "4i", 0.4166, 0, 0.0926]]}}, "values": {"formation_energy_eV_per_atom": -1.363, "energy_above_hull_meV_per_atom": 38, "cohesive_energy_eV_per_atom": 3.07, "band_gap_eV": 2.79, "gap_is_direct": false, "least_direct_gap_eV": 2.94, "density_g_per_cm3": 5.71, "volume_Å3_per_atom": 29.58, "magnetic_order": "none", "formation_energy_with_spin_orbit_eV_per_atom": -1.293, "band_gap_with_spin_orbit_eV": 2.58, "least_direct_gap_with_spin_orbit_eV": 2.73, "dimensions_of_bonding": 3, "is_polar": false, "nearest_neighbours_Å": {"Na–Cl": 2.78, "Tl–Cl": 3.04}, "neighbours": {"Na": "6 Cl (2 at 2.78 and 4 at 2.86 Å) [NaCl₆ octahedron, angles 83 to 97°]", "Tl1": "6 Cl (2 at 3.10, 2 at 3.18 and 2 at 3.24 Å) [TlCl₆ octahedron, angles 79 to 101°]", "Tl2": "6 Cl at 3.04 to 3.34 Å [TlCl₆ octahedron, uneven bonds, angles 80 to 100°]", "Cl1": "6 Tl at 3.18 Å", "Cl2": "1 Na at 2.78 Å and 5 Tl (2 at 3.10, 2 at 3.15 and 1 at 3.34 Å)", "Cl3": "2 Na at 2.86 Å and 4 Tl (1 at 3.04, 1 at 3.18 and 2 at 3.24 Å)"}, "lowest_mixture_of_other_formulas": [{"formula": "TlCl", "space_group": "Pm-3m", "share_of_atoms": 0.8, "formation_energy_eV_per_atom": -1.214, "structure_is_from": "the Materials Project"}, {"formula": "NaCl", "space_group": "Fm-3m", "share_of_atoms": 0.2, "formation_energy_eV_per_atom": -2.147, "structure_is_from": "the Materials Project"}], "energy_above_that_mixture_meV_per_atom": 38}, "notes_on_the_results": {"notes": ["Through its 6 Cl, Na shares edges with 2 Na and 10 Tl, and corners with 6 Tl. Through its 6 Cl, Tl1 shares edges with 3 Na and 9 Tl, and corners with 2 Na and 4 Tl (Tl–Cl–Tl 166 to 180°). Through its 6 Cl, Tl2 shares edges with 2 Na and 10 Tl, and corners with 1 Na and 5 Tl (Tl–Cl–Tl 166 to 180°).", "Another structure of this formula, one from Alexandria in space group Immm, lies 6 meV per atom above the crystal.", "No moments survive from a start with parallel spins.", "The band gap is indirect, from a point near k = (0.2, 0, 0.4) to the zone-boundary point k = (0.5, 0.5, −0.5). The least direct gap lies at the zone-boundary point k = (0.5, 0.5, −0.5). Here k is in the reciprocal axes of the conventional cell."], "on_the_method": {"known_error": "On compounds with a large volume per atom in our tests, it missed measured formation enthalpies by 0.06 eV per atom and volumes by 1.7% on average. Its competing phases and elements may have used any of our builds. Put on one zero, their energies agreed within 0.13 meV per atom in nine of ten, but about one magnetic run in fifty ended in another state."}}, "run_times": {"relaxation_and_ground_state": ["The learned potential PET-MAD, first guess at the structure, which DFT may not use (10 atoms): 10 s on 4 vCPUs (Intel Xeon).", "Our DFT code, r²SCAN+rVV10 single point, 2 runs (10 atoms): 8 s (20 k-points) and 16 s (36 k-points, spin-polarised) on 4 vCPUs (Intel Xeon).", "Our DFT code, r²SCAN+rVV10 relaxation, 2 runs (10 atoms): 11 s (144 k-points, 2 steps) and 13 s (36 k-points, 8 steps) on 16 vCPUs (Intel Xeon).", "Our DFT code, r²SCAN+rVV10 single point with band energies, 2 runs (10 atoms, 36 k-points): 4 s (bands at 87 k-points) and 4 s (bands at 50 k-points) on 16 vCPUs (AMD EPYC).", "Our DFT code, r²SCAN+rVV10 single point with band energies (10 atoms, 36 k-points, bands at 26 k-points): 17 s on 4 vCPUs (Intel Xeon).", "Our DFT code, r²SCAN+rVV10+SOC single point with band energies, 2 runs (10 atoms, 20 k-points): 10 s (with a search for the band edges over many further k-points) and 11 s (bands at 10 k-points) on 16 vCPUs (Intel Xeon).", "Together these used 18 vCPU-minutes."]}}